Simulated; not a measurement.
{"material": "amorphous C₃₁N₂₈Si₂₄H₁₇ at 2.138 g/cm³", "nominal_atomic_percent": {"C": 31.0, "H": 17.0, "N": 28.0, "Si": 24.0}, "how_its_cells_were_made": "Learned potentials (NEPs) cooled 6 melts of about 113 atoms (starting temperature 3700 to 4000 K) at 8.5 to 35 K/ps, at the stated density. Of several coolings of each, the amorphous one of lowest energy was annealed by the learned potential PET-MAD. The amorphous ones were 6 from NEP89. VASP, in r²SCAN+rVV10 without spin, then relaxed each glass's atoms at 0 K. Springs hindered gas molecules from forming while it was hot. The density is an input. So fast a quench leaves far more dangling bonds than a real film has, and the composition may really crystallise or unmix.", "cells": 6, "density": {"method": "It's an input.", "g_per_cm3": 2.14}, "pressure": {"method": "The static pressure at that density, in r²SCAN+rVV10 by our DFT code.", "known_error": "It was within 1.5 GPa of VASP's in 19 films. It depends on the quench, and isn't a prediction of a deposited film's stress.", "gpa": -3.5}, "thermal_conductivity": {"method": "Calculated by the harmonic theory of Allen and Feldman, in r²SCAN+rVV10 without spin, by our plane-wave PAW DFT code. That relaxed each cell's atoms again at its volume, to 0.003 eV/Å, and found its force constants by perturbation theory, at 500 eV and the k-point (¼, ¼, ¼). They were interpolated to 4×4×4 wavevectors, with the long-ranged forces of the Born charges. Those forces are left out in cells 1, 3, 4, 5 and 6, where the filled and empty levels at that k-point, which may be a defect's, lie within 0.5 eV, and the levels there are smeared by 0.05 eV. A mode's diffusivity sums its couplings to the others by the heat flux, and we gave that sum's delta function a Gaussian's standard deviation of 1.8 to 1.9 meV, which is four spacings of the lower half of the modes. The modes have Bose–Einstein statistics, and the structure is frozen at every temperature. Anharmonicity, the long free paths of sound waves, any electrons' heat and a film's interfaces are left out.", "known_error": "It failed its check, and can read far too low. For 17 films of silicon nitride, silicon and carbon at room temperature, it gave a median 0.7 of the measured value, and 0.4 to 1.0 for eight in ten. It told them apart no better than one constant does. Hydrogenated silicon came out at a third of the measured value, and a bulk diamond-like carbon at under a tenth. Three carbon films read 0.8 to 1.5 at room temperature, and 0.4 to 0.9 at 100 K.", "numerical_tests": "In tests on ten networks' cells, more k-points moved the value at 300 K by 1% or less, and the Born charges' forces by up to 3%. Twice the atoms raised silicon's by 11%. VASP's force constants, with our own sum, agreed within about 1% in one cell.", "cautions": ["Some of these results are doubtful; see the notes after them."], "at_300_k_w_per_m_k": 0.89, "its_standard_error_over_the_cells": 0.01, "by_cell_at_300_k_w_per_m_k": {"1": 0.931, "2": 0.879, "3": 0.92, "4": 0.871, "5": 0.835, "6": 0.906}, "thermal_diffusivity_at_300_k_mm2_per_s": 0.503, "by_temperature_w_per_m_k": {"100 K": 0.355, "150 K": 0.554, "200 K": 0.704, "250 K": 0.812, "300 K": 0.89, "400 K": 0.991, "500 K": 1.05, "600 K": 1.08}, "notes_on_the_results": {"cautions": ["In cells 1, 2, 3 and 5, halving or doubling the Gaussian changes the value at 100 K by 10 to 11%."]}}, "minimum_thermal_conductivity": {"method": "Cahill and Pohl's formula, for comparison, with the speeds of sound from Voigt's averages of VASP's r²SCAN+rVV10 elastic constants. For those a learned potential proposed how the ions follow a strain.", "known_error": "For 17 films, the value at 300 K was a median 0.75 of the measured one, and 0.55 to 1.5 for eight in ten. It told them apart no better than one constant does.", "longitudinal_and_transverse_speeds_km_per_s": [8.42, 4.97], "at_300_k_w_per_m_k": 1.5, "at_high_temperature_w_per_m_k": 2.0}, "thermodynamics": {"method": "Our harmonic sums over the same r²SCAN+rVV10 modes of our DFT code, at constant volume.", "known_error": "They weren't checked against measurements. They leave out anharmonicity, expansion, the glass transition and the configurational entropy.", "heat_capacity_j_per_g_k": {"100 K": 0.214, "150 K": 0.388, "200 K": 0.552, "250 K": 0.699, "300 K": 0.828, "400 K": 1.03, "500 K": 1.17, "600 K": 1.28}, "vibrational_entropy_at_300_k_j_per_k_and_mole_of_atoms": 9.31, "zero_point_energy_mev_per_atom": 151.0}, "vibrations": {"method": "Our sums over the same harmonic r²SCAN+rVV10 modes and Allen–Feldman diffusivities of our DFT code, with the cells pooled. A participation ratio is 1 where all atoms share a mode's energy equally.", "known_error": "They weren't checked against measurements. In four cells of various glasses, VASP's wavenumbers agreed within about 5 cm⁻¹ (root mean square). So small a cell describes the lowest band poorly, and overstates a localised mode's participation ratio.", "columns": ["per cent of the modes", "their mean diffusivity in mm²/s", "per cent of the conductivity at 300 K", "their mean participation ratio at Γ", "per cent of the infrared intensity at Γ, by the Born charges of cell 2"], "by_wavenumber_per_cm": {"0 to 200": [8.6, 0.91, 31.1, 0.36, 0.7], "200 to 400": [20.1, 0.613, 42.6, 0.41, 3.6], "400 to 600": [17.5, 0.408, 19.0, 0.37, 10.5], "600 to 800": [15.2, 0.189, 5.2, 0.26, 27.6], "800 to 1000": [14.7, 0.115, 1.9, 0.16, 32.5], "1000 to 1200": [7.5, 0.035, 0.2, 0.07, 12.0], "1200 to 1400": [5.4, 0.013, 0.0, 0.05, 3.1], "1400 to 1600": [3.9, 0.01, 0.0, 0.05, 5.6], "1600 to 1800": [0.7, 0.004, 0.0, 0.03, 2.5], "1800 to 2000": [0.3, 0.002, 0.0, 0.02, 0.0], "2000 to 2200": [0.3, 0.0, 0.0, 0.02, 0.3], "2200 to 2400": [0.3, 0.0, 0.0, 0.01, 0.1], "2800 to 3000": [0.8, 0.001, 0.0, 0.01, 0.0], "3000 to 3200": [3.7, 0.001, 0.0, 0.01, 0.3], "3200 to 3400": [0.1, 0.0, 0.0, 0.01, 0.0], "3400 to 3600": [0.8, 0.0, 0.0, 0.01, 1.1]}}, "run_times": ["r²SCAN+rVV10 relaxation, perturbation theory and Allen–Feldman sums in our DFT code, 5 runs (112 to 116 atoms): 570 to 677 s each on 16 vCPUs (AMD EPYC).", "r²SCAN+rVV10 relaxation, perturbation theory with a field and Allen–Feldman sums in our DFT code (114 atoms): 684 s on 16 vCPUs (AMD EPYC)."]}